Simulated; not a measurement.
{"series": "Ions by the loss of Cl from MClBr4, in the gas", "what_changes": "the central atom, M", "about": "These values are gathered from the members' own records, and the series may have further members that aren't given here. A pair of members is compared in the methods that have both. The methods disagree on it if two put it in opposite orders, each by more than any stated margin, and it's otherwise too close to tell if one is within that margin. Signs are counted likewise. A percentage is null where the mean size is within the margin. Agreement between methods doesn't show that they're right.", "quantities": [{"quantity": "the threshold at 0 K of dissociative attachment, with the electron on what is lost, in eV", "methods_and_checks": ["A threshold is the least energy that an electron has to bring for the parts at rest, with no barrier or resonance calculated, and a negative one means that the step gives out energy. Single points in PySCF, in a triple-zeta basis with diffuse functions (quadruple zeta for CCSD(T)), on ωB97X-D3(BJ) structures, with a shared spin–orbit shift and, unless the value is vertical, zero-point energy. A member may never have been made. Each ion has the lowest form that any start reached. Other isomers weren't searched for, and may lie lower. Thresholds of attachment aren't checked against measurements."], "members": [{"member": "e⁻ + TaClBr4 → TaBr4 + Cl⁻", "ωB97M-V": -0.19, "PBE0-D3(BJ)": 0.02, "r²SCAN-D4": 0.1, "B2GP-PLYP-D3(BJ)": 0.15, "CCSD(T)": -0.04}, {"member": "e⁻ + MoClBr4 → MoBr4 + Cl⁻", "ωB97M-V": -1.92, "PBE0-D3(BJ)": -1.68, "r²SCAN-D4": -1.57, "B2GP-PLYP-D3(BJ)": -1.46, "CCSD(T)": -1.68}, {"member": "e⁻ + WClBr4 → WBr4 + Cl⁻", "ωB97M-V": -1.04, "PBE0-D3(BJ)": -0.82, "r²SCAN-D4": -0.76, "B2GP-PLYP-D3(BJ)": -0.69, "CCSD(T)": -0.89}], "agreement": {"margin": 0.05, "all methods": {"on_each_member's_sign": {"agree": 2, "disagree": 1}, "on_each_pair's_order": {"agree": 3, "disagree": 0}}, "PBE0-D3(BJ) against ωB97M-V": {"on_each_member's_sign": {"agree": 2, "disagree": 0, "too_close_to_tell": 1}, "on_each_pair's_order": {"agree": 3, "disagree": 0}, "mean_difference": 0.223, "mean_absolute_difference_as_percent_of_the_mean_size": 21.3, "mean_absolute_difference_in_changes_between_members_as_percent_of_their_mean_size": 1.7}, "r²SCAN-D4 against ωB97M-V": {"on_each_member's_sign": {"agree": 2, "disagree": 1}, "on_each_pair's_order": {"agree": 3, "disagree": 0}, "mean_difference": 0.307, "mean_absolute_difference_as_percent_of_the_mean_size": 29.2, "mean_absolute_difference_in_changes_between_members_as_percent_of_their_mean_size": 4.0}, "B2GP-PLYP-D3(BJ) against ωB97M-V": {"on_each_member's_sign": {"agree": 2, "disagree": 1}, "on_each_pair's_order": {"agree": 3, "disagree": 0}, "mean_difference": 0.383, "mean_absolute_difference_as_percent_of_the_mean_size": 36.5, "mean_absolute_difference_in_changes_between_members_as_percent_of_their_mean_size": 6.9}, "CCSD(T) against ωB97M-V": {"on_each_member's_sign": {"agree": 2, "disagree": 0, "too_close_to_tell": 1}, "on_each_pair's_order": {"agree": 3, "disagree": 0}, "mean_difference": 0.18, "mean_absolute_difference_as_percent_of_the_mean_size": 17.1, "mean_absolute_difference_in_changes_between_members_as_percent_of_their_mean_size": 5.2}}}, {"quantity": "the threshold at 0 K of dissociative ionisation, in eV", "methods_and_checks": ["A threshold is the least energy that an electron has to bring for the parts at rest, with no barrier or resonance calculated, and a negative one means that the step gives out energy. Single points in PySCF, in a triple-zeta basis with diffuse functions (quadruple zeta for CCSD(T)), on ωB97X-D3(BJ) structures, with a shared spin–orbit shift and, unless the value is vertical, zero-point energy. A member may never have been made. Each ion has the lowest form that any start reached. Other isomers weren't searched for, and may lie lower. The check that follows covers only the members that are marked as within it. On 16 measured thresholds of dissociative ionisation (of halomethanes, three hydrides and three carbonyls), ωB97M-V is off by a mean of 0.25 eV (2.1%), which passes the limit of 3% that was set beforehand, as do its trends."], "members": [{"member": "e⁻ + TaClBr4 → TaBr4⁺ + Cl + 2 e⁻", "ωB97M-V": 10.46, "PBE0-D3(BJ)": 10.42, "r²SCAN-D4": 10.44, "B2GP-PLYP-D3(BJ)": 10.37, "CCSD(T)": 10.36}, {"member": "e⁻ + MoClBr4 → MoBr4⁺ + Cl + 2 e⁻", "ωB97M-V": 10.3, "PBE0-D3(BJ)": 10.25, "r²SCAN-D4": 10.23, "B2GP-PLYP-D3(BJ)": 10.15, "CCSD(T)": 10.24}, {"member": "e⁻ + WClBr4 → WBr4⁺ + Cl + 2 e⁻", "ωB97M-V": 10.55, "PBE0-D3(BJ)": 10.49, "r²SCAN-D4": 10.48, "B2GP-PLYP-D3(BJ)": 10.41, "CCSD(T)": 10.44}], "agreement": {"margin": 0.05, "all methods": {"on_each_member's_sign": {"agree": 3, "disagree": 0}, "on_each_pair's_order": {"agree": 2, "disagree": 0, "too_close_to_tell": 1}}, "PBE0-D3(BJ) against ωB97M-V": {"on_each_member's_sign": {"agree": 3, "disagree": 0}, "on_each_pair's_order": {"agree": 3, "disagree": 0}, "mean_difference": -0.05, "mean_absolute_difference_as_percent_of_the_mean_size": 0.5, "mean_absolute_difference_in_changes_between_members_as_percent_of_their_mean_size": 8.0}, "r²SCAN-D4 against ωB97M-V": {"on_each_member's_sign": {"agree": 3, "disagree": 0}, "on_each_pair's_order": {"agree": 2, "disagree": 0, "too_close_to_tell": 1}, "mean_difference": -0.0533, "mean_absolute_difference_as_percent_of_the_mean_size": 0.5, "mean_absolute_difference_in_changes_between_members_as_percent_of_their_mean_size": 20.0}, "B2GP-PLYP-D3(BJ) against ωB97M-V": {"on_each_member's_sign": {"agree": 3, "disagree": 0}, "on_each_pair's_order": {"agree": 2, "disagree": 0, "too_close_to_tell": 1}, "mean_difference": -0.127, "mean_absolute_difference_as_percent_of_the_mean_size": 1.2, "mean_absolute_difference_in_changes_between_members_as_percent_of_their_mean_size": 24.0}, "CCSD(T) against ωB97M-V": {"on_each_member's_sign": {"agree": 3, "disagree": 0}, "on_each_pair's_order": {"agree": 3, "disagree": 0}, "mean_difference": -0.09, "mean_absolute_difference_as_percent_of_the_mean_size": 0.9, "mean_absolute_difference_in_changes_between_members_as_percent_of_their_mean_size": 20.0}}}, {"quantity": "the threshold at 0 K of dissociative attachment, with the electron on what remains, in eV", "methods_and_checks": ["A threshold is the least energy that an electron has to bring for the parts at rest, with no barrier or resonance calculated, and a negative one means that the step gives out energy. Single points in PySCF, in a triple-zeta basis with diffuse functions (quadruple zeta for CCSD(T)), on ωB97X-D3(BJ) structures, with a shared spin–orbit shift and, unless the value is vertical, zero-point energy. A member may never have been made. Each ion has the lowest form that any start reached. Other isomers weren't searched for, and may lie lower. Thresholds of attachment aren't checked against measurements."], "members": [{"member": "e⁻ + TaClBr4 → TaBr4⁻ + Cl", "ωB97M-V": 1.18, "PBE0-D3(BJ)": 1.49, "r²SCAN-D4": 1.69, "B2GP-PLYP-D3(BJ)": 1.69, "CCSD(T)": 1.37}, {"member": "e⁻ + MoClBr4 → MoBr4⁻ + Cl", "note": "CCSD(T) is unsure, since its triples move it by 0.90 eV for this value.", "ωB97M-V": -1.39, "PBE0-D3(BJ)": -0.96, "r²SCAN-D4": -0.62, "B2GP-PLYP-D3(BJ)": -0.62, "CCSD(T)": -1.07}, {"member": "e⁻ + WClBr4 → WBr4⁻ + Cl", "note": "CCSD(T) is unsure, since its triples move it by 0.65 eV for this value.", "ωB97M-V": 0.07, "PBE0-D3(BJ)": 0.44, "r²SCAN-D4": 0.72, "B2GP-PLYP-D3(BJ)": 0.65, "CCSD(T)": 0.24}], "agreement": {"margin": 0.05, "all methods": {"on_each_member's_sign": {"agree": 3, "disagree": 0}, "on_each_pair's_order": {"agree": 3, "disagree": 0}}, "PBE0-D3(BJ) against ωB97M-V": {"on_each_member's_sign": {"agree": 3, "disagree": 0}, "on_each_pair's_order": {"agree": 3, "disagree": 0}, "mean_difference": 0.37, "mean_absolute_difference_as_percent_of_the_mean_size": 42.0, "mean_absolute_difference_in_changes_between_members_as_percent_of_their_mean_size": 4.7}, "r²SCAN-D4 against ωB97M-V": {"on_each_member's_sign": {"agree": 3, "disagree": 0}, "on_each_pair's_order": {"agree": 3, "disagree": 0}, "mean_difference": 0.643, "mean_absolute_difference_as_percent_of_the_mean_size": 73.1, "mean_absolute_difference_in_changes_between_members_as_percent_of_their_mean_size": 10.1}, "B2GP-PLYP-D3(BJ) against ωB97M-V": {"on_each_member's_sign": {"agree": 3, "disagree": 0}, "on_each_pair's_order": {"agree": 3, "disagree": 0}, "mean_difference": 0.62, "mean_absolute_difference_as_percent_of_the_mean_size": 70.5, "mean_absolute_difference_in_changes_between_members_as_percent_of_their_mean_size": 10.1}, "CCSD(T) against ωB97M-V": {"on_each_member's_sign": {"agree": 3, "disagree": 0}, "on_each_pair's_order": {"agree": 3, "disagree": 0}, "mean_difference": 0.227, "mean_absolute_difference_as_percent_of_the_mean_size": 25.8, "mean_absolute_difference_in_changes_between_members_as_percent_of_their_mean_size": 5.8}}}]}